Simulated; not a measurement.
{"formula": "Pd2MnSn", "space_group": "Fm-3m", "property": "relaxed structure and ground state", "method": {"name": "rev-vdW-DF2", "program": "VASP 6.6.1", "in_general": "The crystal is relaxed with density functional theory in VASP, a plane-wave PAW code, using rev-vdW-DF2, a nonlocal van der Waals functional, with spin. DFT starts from a learned potential's guess (PET-MAD or PET-OMat) where that lies near the starting structure, and from the starting structure too where the guess goes far. A few collinear magnetic orders are tried wherever a moment survives, and the relaxation keeps the starting symmetry unless such an order lowers it. All this is at 0 K, for perfectly ordered crystals, without zero-point energy, spin–orbit coupling or a Hubbard U. VASP gives the energies, forces and stresses, and our own optimiser moves the atoms and the cell, with the stress corrected for the finite cutoff.", "caveats": ["This functional's exchange is a GGA's, which makes a magnetic insulator's gap far too narrow, or closes it. In our test rev-vdW-DF2 gave NiCl₂ 1.0 eV, where HSE06 gave 4.2."]}, "notes": ["This functional's exchange is a GGA's, which makes a magnetic insulator's gap far too narrow, or closes it. In our test rev-vdW-DF2 gave NiCl₂ 1.0 eV, where HSE06 gave 4.2."], "structure": {"cell": {"a": 6.376}, "sites": [["Pd", "8c", 0.25, 0.25, 0.25], ["Mn", "4a", 0, 0, 0], ["Sn", "4b", 0.5, 0.5, 0.5]], "relaxed_in": "rev-vdW-DF2", "starting_structure": "a measured one from the Crystallography Open Database", "before_relaxation": {"space_group": "Fm-3m", "cell": {"a": 6.383}, "sites": [["Pd", "8c", 0.25, 0.25, 0.25], ["Mn", "4a", 0, 0, 0], ["Sn", "4b", 0.5, 0.5, 0.5]]}}, "values": {"volume_Å3_per_atom": 16.2, "density_g_per_cm3": 9.9, "formation_energy_eV_per_atom": -0.375, "band_gap_eV": 0.0, "magnetic_order": "ferromagnetic", "net_spin_moment_μB_per_formula_unit": 4.13, "largest_atomic_spin_moment_μB": 3.89}, "measured": ["Measured at an unlisted temperature: a = 6.383 Å (Physica Status Solidi, Sectio A: Applied Research 3, 959, 1970; COD 1538726). The relaxed volume is 0.3% smaller."], "notes_on_the_results": {"notes": ["Relaxed Pd₂MnSn: space group Fm-3m, 4 atoms in the primitive cell, 16.20 Å³ per atom, 9.90 g/cm³", "Neighbours: Pd has 4 Sn at 2.76 Å, 4 Mn at 2.76 Å and 6 Pd at 3.19 Å. Mn has 8 Pd at 2.76 Å and 6 Sn at 3.19 Å. Sn has 8 Pd at 2.76 Å and 6 Mn at 3.19 Å.", "Formation energy: −0.375 eV per atom, from fcc Pd (space group Fm-3m, ferromagnetic in rev-vdW-DF2, unlike the real metal), antiferromagnetic γ-Mn (space group I4/mmm, not its usual form) and grey Sn (space group Fd-3m).", "Magnetism: ferromagnetic, with a net moment of 4.13 μB per formula unit (μ₀M = 0.742 T). The moments within atomic spheres, whose radii are about 0.4 of each atom's shortest bond and so grow with it, are Pd 0.09, Mn 3.89, Sn −0.03 μB.", "This is the lowest state found from five collinear starts. On the structure relaxed from parallel spins, rougher runs with fewer k-points give the states these energies in meV per Mn, by the share of Mn–Mn pairs that are opposed: parallel, 0; 2/3 at 4.51 Å and 1/3 at 6.38 Å, +30; 1/4 at 4.51 Å and half at 6.38 Å, +37; half at 4.51 Å and all at 6.38 Å, +40. With each relaxed and with the full k-points, the best other state of short period lies 38 meV per Mn higher. An order that turns over less often, as with two layers up and two down, or unevenly, as with one spin in four, lies closer to parallel spins, at +30 meV per Mn in the rougher runs, but isn't counted as the best other state. The list leaves out further states, from +67 up.", "Band gap (rev-vdW-DF2): none, so it is a metal. The density of states at the Fermi level, averaged over about 0.1 eV, is 0.45 per eV per atom. Its spin polarisation is 14%, in favour of the minority spin."]}, "run_times": {"this_calculation": ["VASP, rev-vdW-DF2 single point, 7 runs (spin-polarised): from 17 s (4 atoms, 4×4×4 k-mesh, light settings) to 3.9 min (8 atoms, 392 k-points) on 16 vCPUs, summing to 11 min.", "VASP, rev-vdW-DF2 single point, 2 runs (16 atoms, 128 k-points, spin-polarised, light settings): 2.6 to 4.3 min each on 32 vCPUs (AMD EPYC).", "The learned potential PET-OMat, finite-difference Hessian to precondition DFT's relaxation, 4 runs: from 9 s (8 atoms) to 11 s (4 atoms) on 4 vCPUs (AMD EPYC), summing to 40 s.", "VASP, rev-vdW-DF2 relaxation, 4 runs (spin-polarised): from 92 s (4 atoms, 7×7×7 k-mesh, 2 steps) to 9.2 min (8 atoms, 392 k-points, 3 steps) on 16 vCPUs, summing to 21 min.", "VASP, rev-vdW-DF2 single point with band energies (4 atoms, 12×12×12 k-mesh, bands at 72 k-points, spin-polarised): 2.0 min on 16 vCPUs (AMD EPYC).", "Together these used 13 vCPU-hours."]}}